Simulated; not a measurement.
{"formula": "PbTe", "space_group": "Pm-3m", "property": "surface energy and work function", "of": {"face": "(2 1 1)", "termination": "PbTe, with PbTe at 1.62 Å beneath it as cut"}, "method": {"name": "r²SCAN+rVV10 on a slab", "program": "dft", "known_error": "In our r²SCAN tests, work functions were 0.2 eV too low on average and up to 0.7 (37 faces of 16 crystals), and five elements' mean surface energies within 21% of measurement; compounds' are untested."}, "notes": ["The surface stress is rough: in our test on one face of a metal, it went from 0.8 to 1.9 N/m with the mesh and the thickness.", "The cut breaks 20.8 Pb–Te (3.43 Å) bonds per nm², for the two new faces together.", "The slab is bare and stoichiometric. A learned potential (PET-OMat) chose its cut and starting positions, from which r²SCAN+rVV10 relaxed it, with its middle held. A reconstruction may have been missed, and no other thickness was tried.", "The values leave out spin–orbit coupling."], "caution": "Some of these results are doubtful; see the notes after them.", "structure": {"cell": {"a": 3.96}, "sites": [["Pb", "1a", 0, 0, 0], ["Te", "1b", 0.5, 0.5, 0.5]], "relaxed_in": "r²SCAN+rVV10", "starting_structure": "a calculated one from the Materials Project", "slab": {"atoms": 20, "thickness_A": 16.2, "surface_cell": {"a": 5.6, "b": 6.86, "gamma": 90.0}}}, "values": {"surface_energy_J_per_m2": null, "work_function_eV": 4.39, "tensile_surface_stress_averaged_over_directions_N_per_m": 0.0, "outer_atoms_move_out_from_slab_middle_A": {"Te": -0.26, "Pb": 0.07}}, "measured": ["Measured on PbTe (cubic, Fm-3m): work function 5 eV (298 K)."], "ground_state": {"method": "r²SCAN+rVV10", "program": "dft", "energy_above_hull_meV_per_atom": 253, "magnetic_order": "none"}, "notes_on_the_results": {"notes": ["Relaxed in a learned potential, the crystal would itself distort in this face's cell. That may have lowered the surface energy by up to 0.13 J/m², so it isn't given as a value. The slab's free planes may have distorted too, so its other values are less sure.", "The atoms of so soft a crystal can stay where the learned potential left them, with forces under the limit, so the outer atoms' moves are unsure.", "The remaining notes are on the crystal's structure and ground state.", "The crystal lies 253 meV per atom above another structure of this formula, a measured one (COD 9011358) in space group Fm-3m.", "Spin–orbit coupling takes the ground state's density of states at the Fermi level from 0.58 to 0.78 per eV per atom. So large a change may come from a sharp peak, and is then unreliable."]}, "run_times": {"this_property": ["The learned potential PET-OMat, first guess at the structure, which DFT may not use (2 atoms): 9 s on 4 vCPUs (AMD EPYC).", "The learned potential PET-OMat, screening and relaxations of candidate slabs, 3 runs (at most 112 atoms): from 23 s (1 face) to 1.9 min (8 faces) on 16 vCPUs (Intel Xeon), summing to 3.5 min.", "r²SCAN+rVV10 relaxation in a fixed cell, 4 runs (cell with vacuum): from 12 s (16 atoms, 49 k-points, 4 steps) to 5.8 min (48 atoms, 20 k-points, 12 steps) on 16 vCPUs (AMD EPYC), summing to 8.1 min.", "r²SCAN+rVV10 single point, 5 runs: from 11 s (16 atoms, 100 k-points, cell with vacuum) to 1.9 min (48 atoms, 35 k-points, cell with vacuum) on 16 vCPUs (AMD EPYC), summing to 4.6 min.", "r²SCAN+rVV10 single point, 3 runs: from 16 s (4 atoms, 1,700 k-points) to 2.1 min (20 atoms, 80 k-points, cell with vacuum) on 4 vCPUs, summing to 3.4 min.", "Together these used 4.6 vCPU-hours.", "These runs were for 4 cuts of its faces together."]}}